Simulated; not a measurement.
{"formula": "La2ThS5", "space_group": "Pnma", "property": "large polarons", "method": {"name": "r²SCAN, by Fröhlich's model and Feynman's solution of it, from the band masses, the Born charges and the vibrations at Γ", "program": "dft", "known_error": "In our tests on six simple semiconductors and halides, the electrons' coupling lay within 20% of the value that follows from measurements in five (listed by Devreese, arXiv:cond-mat/0004497) and was half of it in CuCl (whose measured phonon we took from memory), and holes, edges of d or f bands and compounds of Pb, Bi or Po weren't tested."}, "notes": ["Spin–orbit coupling is left out. Where an edge is made of the levels of Th, other than s levels, it can change that carrier's mass severalfold, and the other values change with the mass.", "Masses are in electron masses, at the polar phonons' energy from each band edge, and α is the Fröhlich coupling. The model leaves out short-range forces, which can trap a carrier whatever its α.", "The remaining notes are on the crystal's structure and ground state.", "The gap in r²SCAN is typically 20 to 30% too narrow, by our tests."], "values": {"electron_frohlich_coupling": 1.57, "electron_polaron_binding_meV": 57, "electron_polaron_mass_m_e": 1.1, "hole_frohlich_coupling": 1.46, "hole_polaron_binding_meV": 53, "hole_polaron_mass_m_e": 0.96, "mean_longitudinal_polar_phonon_meV": 35}, "structure": {"cell": {"a": 12.184, "b": 8.385, "c": 7.647}, "sites": [["La", "8d", 0.1767, 0.001, 0.0227], ["Th", "4c", 0.0087, 0.25, 0.5721], ["S", "4c", 0.0022, 0.25, 0.9549], ["S", "4c", 0.1878, 0.25, 0.3324], ["S", "4c", 0.2847, 0.25, 0.8045], ["S", "8d", 0.0974, 0.5403, 0.6625]], "relaxed_in": "r²SCAN", "starting_structure": "a calculated one from the Materials Project"}, "ground_state": {"method": "r²SCAN", "program": "dft", "energy_above_hull_meV_per_atom": 0, "magnetic_order": "none"}, "notes_on_the_results": {"notes": ["ε∞ is 7.12 and ε₀ is 20.0, and 1/ε∞ − 1/ε₀, as a mean over directions, is 0.0902. The longitudinal polar modes that screen most lie between 30 and 41 meV.", "Electrons, at Γ: the conductivity mass is 0.79, and α uses ⟨√m⟩² = 0.78. Summed over the polar modes, α is 1.57, and with a mean phonon of 35 meV the length √(ħ/2mω) is 11.8 Å. The polaron is bound by 56.8 meV, and its mass is 1.1.", "Holes, at Γ: the conductivity mass is 0.73, and α uses ⟨√m⟩² = 0.67. Summed over the polar modes, α is 1.46, and with a mean phonon of 35 meV the length √(ħ/2mω) is 12.7 Å. The polaron is bound by 52.6 meV, and its mass is 0.96.", "Each band within 0.12 eV of an edge is calculated out to 0.4 Å⁻¹ from it, and interpolated smoothly between the calculated directions. The conductivity mass is from the carriers' mean squared speed in those bands, by Boltzmann's weights. Their kT is set to two fifths of the phonons' energy, so that a parabolic band's current would be carried at that energy.", "For the coupling and the range of masses, a band is taken as a parabola in each direction, which understates α and the polaron's mass where it flattens further out. Where it doesn't reach the phonons' energy, the parabola is fitted where it comes nearest to that, and is rough. In the coupling, a split-off band counts by its Boltzmann factor at 300 K, or is left out if it's over 0.04 eV away and flat in some direction. A polaron's mass is the conductivity mass times the factor that Feynman's whole solution gives for the ellipsoid that best fits its band."]}, "run_times": {"this_property": ["r²SCAN DFPT Γ-point phonons, permittivity and Born charges with their ground state (32 atoms, 24 k-points, further k-points of its own for the field's response): 6.9 min on 16 vCPUs (Intel Xeon).", "r²SCAN single point with band energies (32 atoms, 18 k-points, bands at 56 k-points): 41 s on 16 vCPUs (Intel Xeon).", "Together these used 2.0 vCPU-hours."]}}